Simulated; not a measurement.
{"formula": "BaGd2O4", "space_group": "Pnma", "property": "phonon spectrum", "method": {"name": "harmonic phonons by finite displacements in r²SCAN", "program": "The DFT code for the forces and phonopy 4.13 for the interpolation, with our own scripts for the force constants and sums", "known_error": "In our tests of r²SCAN on magnetic insulators, mostly with a U, the highest optical frequency at Γ, without any longitudinal shift, was typically 1% from the measured one and at worst 35% (17 crystals), and the entropy, which lacks the spins' part, up to 22% too low (4)."}, "notes": ["The force constants are from frozen waves at 12 distinct wavevectors, on a superlattice that is at least 14 Å across.", "The LO–TO splitting is from Born charges and ε∞ found by perturbation theory with PBEsol, on the crystal as relaxed in PBEsol, so the longitudinal modes and the highest frequency are less sure than the rest.", "The optical frequencies at Γ are without the shift of the longitudinal modes.", "The sums over the modes are given whether or not the crystal survives to each temperature, and leave out anharmonicity, thermal expansion and the spins' part.", "An instability between the calculated wavevectors could be missed, as could a weak one to a uniform strain.", "The Debye temperature is that of a Debye spectrum with the same mean frequency, and can lie far from the usual one, which rests on the sound waves.", "The dispersion's lines are in the reciprocal axes of the conventional cell, and run from Γ up to the wave that doubles the primitive cell. A point with * is interpolated, which is least sure for the lowest branches, and can make a real mode imaginary. At ζ = 0 the longitudinal modes have their shift for that direction.", "Wavevectors q are in the reciprocal axes of the conventional cell.", "The remaining notes are on the crystal's structure and ground state.", "The gap in r²SCAN is typically 20 to 30% too narrow, by our tests.", "r²SCAN can choose the wrong magnetic order, or give one to a crystal that really has none."], "values": {"has_imaginary_modes": false, "highest_frequency_cm-1": 565, "optical_frequencies_at_gamma_cm-1": [49, 58, 63, 64, 64, 65, 65, 70, 73, 74, 75, 81, 84, 87, 88, 91, 94, 98, 98, 107, 117, 120, 124, 135, 138, 148, 153, 161, 161, 163, 167, 177, 181, 192, 193, 211, 218, 229, 233, 242, 245, 250, 258, 260, 260, 261, 264, 272, 286, 291, 295, 298, 307, 310, 314, 317, 334, 336, 342, 345, 349, 357, 365, 366, 366, 366, 379, 392, 397, 397, 438, 444, 454, 454, 517, 518, 523, 551, 556, 560, 562], "highest_longitudinal_frequency_at_gamma_cm-1": 564, "frequencies_at_zone_boundary_cm-1": {"q = (0, 0, 1/2)": [34, 34, 35, 35, 59, 59, 65, 65, 68, 68, 72, 72, 78, 78, 80, 80, 82, 82, 87, 87, 96, 96, 114, 114, 123, 123, 137, 137, 153, 153, 161, 161, 168, 168, 178, 178, 191, 191, 220, 220, 237, 237, 245, 245, 250, 250, 261, 261, 271, 271, 287, 287, 294, 294, 307, 307, 316, 316, 330, 330, 343, 343, 350, 350, 365, 365, 366, 366, 386, 386, 397, 397, 440, 440, 453, 453, 513, 513, 526, 526, 555, 555, 564, 564], "q = (1/2, 0, 0)": [39, 39, 41, 41, 55, 55, 64, 64, 70, 70, 72, 72, 75, 75, 82, 82, 83, 83, 95, 95, 95, 95, 114, 114, 119, 119, 133, 133, 147, 147, 164, 164, 165, 165, 183, 183, 190, 190, 210, 210, 234, 234, 249, 249, 252, 252, 259, 259, 275, 275, 290, 290, 298, 298, 306, 306, 316, 316, 342, 342, 343, 343, 360, 360, 363, 363, 365, 365, 366, 366, 394, 394, 440, 440, 453, 453, 516, 516, 526, 526, 553, 553, 562, 562], "q = (1/2, 0, 1/2)": [48, 48, 49, 49, 50, 50, 54, 54, 64, 64, 72, 72, 86, 86, 88, 88, 94, 94, 95, 95, 98, 98, 106, 106, 114, 114, 115, 115, 154, 154, 162, 162, 168, 168, 183, 183, 199, 199, 208, 208, 242, 242, 242, 242, 253, 253, 262, 262, 278, 278, 290, 290, 297, 297, 297, 297, 316, 316, 343, 343, 349, 349, 358, 358, 366, 366, 366, 366, 368, 368, 392, 392, 440, 440, 453, 453, 515, 515, 526, 526, 555, 555, 562, 562], "q = (0, 1/2, 1/2)": [73, 73, 75, 75, 81, 81, 82, 82, 106, 106, 110, 110, 115, 115, 116, 116, 118, 118, 128, 128, 133, 133, 137, 137, 146, 146, 158, 158, 179, 179, 185, 185, 198, 198, 199, 199, 204, 204, 206, 206, 227, 227, 237, 237, 268, 268, 274, 274, 290, 290, 296, 296, 304, 304, 319, 319, 328, 328, 341, 341, 348, 348, 359, 359, 368, 368, 376, 376, 378, 378, 389, 389, 402, 402, 404, 404, 494, 494, 499, 499, 503, 503, 516, 516], "q = (0, 1/2, 0)": [74, 74, 74, 74, 81, 81, 82, 82, 105, 105, 106, 106, 114, 114, 120, 120, 122, 122, 123, 123, 134, 134, 140, 140, 147, 147, 155, 155, 177, 177, 188, 188, 197, 197, 201, 201, 204, 204, 206, 206, 225, 225, 237, 237, 270, 270, 271, 271, 292, 292, 298, 298, 302, 302, 319, 319, 324, 324, 343, 343, 347, 347, 360, 360, 362, 362, 370, 370, 388, 388, 392, 392, 401, 401, 403, 403, 496, 496, 497, 497, 510, 510, 510, 510], "q = (1/2, 1/2, 1/2)": [74, 74, 74, 74, 80, 80, 80, 80, 109, 109, 109, 109, 117, 117, 117, 117, 123, 123, 123, 123, 135, 135, 135, 135, 151, 151, 151, 151, 182, 182, 182, 182, 200, 200, 200, 200, 205, 205, 205, 205, 231, 231, 231, 231, 279, 279, 279, 279, 292, 292, 292, 292, 302, 302, 302, 302, 339, 339, 339, 339, 353, 353, 353, 353, 370, 370, 370, 370, 390, 390, 390, 390, 398, 398, 398, 398, 494, 494, 494, 494, 512, 512, 512, 512], "q = (1/2, 1/2, 0)": [75, 75, 75, 75, 80, 80, 80, 80, 104, 104, 104, 104, 117, 117, 117, 117, 128, 128, 128, 128, 138, 138, 138, 138, 147, 147, 147, 147, 181, 181, 181, 181, 201, 201, 201, 201, 206, 206, 206, 206, 230, 230, 230, 230, 281, 281, 281, 281, 287, 287, 287, 287, 304, 304, 304, 304, 337, 337, 337, 337, 360, 360, 360, 360, 363, 363, 363, 363, 391, 391, 391, 391, 399, 399, 399, 399, 496, 496, 496, 496, 510, 510, 510, 510]}, "dispersion_cm-1": {"(ζ, 0, 0)": {"ζ = 0": [0, 0, 0, 49, 58, 63, 64, 64, 65, 65, 71, 73, 75, 75, 81, 84, 87, 88, 91, 94, 98, 98, 107, 118, 120, 124, 135, 148, 149, 153, 161, 161, 164, 167, 177, 181, 192, 193, 217, 218, 229, 234, 242, 245, 250, 258, 260, 261, 264, 272, 286, 291, 295, 298, 307, 310, 314, 317, 334, 336, 342, 345, 349, 357, 365, 366, 366, 366, 368, 379, 397, 397, 436, 444, 454, 454, 507, 518, 519, 523, 552, 556, 560, 562], "ζ = 1/4*": [20, 21, 37, 49, 56, 57, 59, 63, 67, 68, 69, 74, 75, 76, 82, 84, 87, 90, 92, 96, 98, 102, 106, 107, 122, 129, 131, 134, 153, 154, 160, 162, 165, 166, 180, 181, 187, 201, 204, 218, 231, 239, 244, 246, 250, 256, 257, 264, 270, 274, 290, 291, 294, 297, 307, 308, 314, 317, 339, 341, 343, 344, 347, 359, 364, 365, 365, 366, 366, 377, 394, 396, 437, 443, 453, 454, 511, 517, 521, 525, 552, 555, 561, 562], "ζ = 1/2": [39, 39, 41, 41, 55, 55, 64, 64, 70, 70, 72, 72, 75, 75, 82, 82, 83, 83, 95, 95, 95, 95, 114, 114, 119, 119, 133, 133, 147, 147, 164, 164, 165, 165, 183, 183, 190, 190, 210, 210, 234, 234, 249, 249, 252, 252, 259, 259, 275, 275, 290, 290, 298, 298, 306, 306, 316, 316, 342, 342, 343, 343, 360, 360, 363, 363, 365, 365, 366, 366, 394, 394, 440, 440, 453, 453, 516, 516, 526, 526, 553, 553, 562, 562]}, "(0, ζ, 0)": {"ζ = 0": [0, 0, 0, 49, 58, 63, 64, 64, 65, 65, 70, 73, 74, 75, 81, 84, 87, 88, 91, 94, 98, 98, 107, 117, 120, 124, 135, 138, 148, 153, 161, 161, 163, 167, 177, 181, 192, 193, 211, 218, 233, 242, 245, 250, 258, 260, 260, 261, 264, 272, 286, 291, 295, 298, 307, 310, 314, 317, 334, 336, 342, 345, 349, 357, 357, 366, 366, 366, 379, 392, 397, 397, 438, 444, 454, 454, 507, 517, 518, 523, 551, 556, 560, 562], "ζ = 1/4": [55, 57, 71, 71, 77, 82, 84, 86, 87, 92, 99, 102, 104, 104, 110, 110, 112, 113, 117, 121, 127, 128, 132, 136, 145, 147, 150, 151, 153, 153, 160, 161, 165, 170, 170, 179, 193, 194, 205, 209, 229, 235, 245, 245, 261, 263, 272, 275, 285, 286, 288, 299, 300, 305, 307, 310, 319, 322, 342, 345, 348, 349, 354, 360, 363, 369, 373, 374, 379, 390, 396, 396, 408, 420, 422, 423, 503, 507, 511, 519, 526, 528, 532, 533], "ζ = 1/2": [74, 74, 74, 74, 81, 81, 82, 82, 105, 105, 106, 106, 114, 114, 120, 120, 122, 122, 123, 123, 134, 134, 140, 140, 147, 147, 155, 155, 177, 177, 188, 188, 197, 197, 201, 201, 204, 204, 206, 206, 225, 225, 237, 237, 270, 270, 271, 271, 292, 292, 298, 298, 302, 302, 319, 319, 324, 324, 343, 343, 347, 347, 360, 360, 362, 362, 370, 370, 388, 388, 392, 392, 401, 401, 403, 403, 496, 496, 497, 497, 510, 510, 510, 510]}, "(0, 0, ζ)": {"ζ = 0": [0, 0, 0, 49, 58, 63, 64, 64, 65, 65, 70, 73, 74, 75, 81, 84, 87, 88, 91, 94, 98, 98, 107, 117, 124, 125, 138, 140, 148, 153, 161, 161, 163, 167, 177, 181, 192, 193, 211, 218, 229, 233, 242, 250, 258, 260, 260, 261, 264, 272, 286, 291, 295, 298, 307, 310, 314, 317, 331, 334, 336, 342, 345, 349, 365, 366, 366, 366, 379, 392, 397, 397, 438, 441, 454, 454, 503, 517, 521, 523, 551, 560, 562, 564], "ζ = 1/4*": [18, 18, 34, 45, 52, 57, 61, 66, 67, 71, 72, 74, 76, 77, 78, 84, 84, 87, 89, 93, 98, 99, 103, 112, 128, 129, 133, 138, 151, 154, 159, 162, 166, 168, 177, 180, 191, 192, 215, 220, 231, 237, 243, 246, 254, 257, 260, 260, 267, 272, 286, 292, 294, 295, 301, 315, 317, 319, 321, 333, 342, 344, 346, 350, 365, 366, 366, 366, 381, 391, 397, 397, 438, 441, 453, 454, 507, 516, 523, 524, 553, 559, 562, 565], "ζ = 1/2": [34, 34, 35, 35, 59, 59, 65, 65, 68, 68, 72, 72, 78, 78, 80, 80, 82, 82, 87, 87, 96, 96, 114, 114, 123, 123, 137, 137, 153, 153, 161, 161, 168, 168, 178, 178, 191, 191, 220, 220, 237, 237, 245, 245, 250, 250, 261, 261, 271, 271, 287, 287, 294, 294, 307, 307, 316, 316, 330, 330, 343, 343, 350, 350, 365, 365, 366, 366, 386, 386, 397, 397, 440, 440, 453, 453, 513, 513, 526, 526, 555, 555, 564, 564]}}, "density_of_states": {"bin_width_cm-1": 40, "percent_of_modes": [0, 9, 15, 12, 9, 6, 7, 10, 8, 10, 4, 1, 6, 4, 0]}, "mean_frequency_cm-1": 250, "mean_frequency_by_element_cm-1": {"Ba": 109, "Gd": 137, "O": 342}, "debye_temperature_of_the_mean_frequency_K": 480, "widest_gap_cm-1": 38, "branch_groups": [{"branches": 76, "range_cm-1": [0, 454], "kinetic_energy_percent": {"O": 53, "Gd": 31, "Ba": 16}}, {"branches": 8, "range_cm-1": [492, 565], "kinetic_energy_percent": {"O": 97}}], "zero_point_energy_meV_per_atom": 46.5, "vibrational_free_energy_meV_per_atom": {"50 K": 46, "100 K": 43, "200 K": 30, "298 K": 6, "600 K": -105, "1000 K": -310}, "vibrational_entropy_J_per_K_mol_atoms": {"50 K": 2.4, "100 K": 8.0, "200 K": 18.5, "298 K": 26.6, "600 K": 42.7, "1000 K": 55.2}, "isochoric_heat_capacity_J_per_K_mol_atoms": {"50 K": 5.1, "100 K": 11.4, "200 K": 18.7, "298 K": 21.6, "600 K": 24.0, "1000 K": 24.6}, "isochoric_specific_heat_at_298_K_J_per_g_K": 0.293, "mean_on_site_force_constant_N_per_m": {"Ba": 112, "Gd": 214, "O": 121}, "rms_displacement_along_one_axis_at_298_K_Å": {"Ba": 0.083, "Gd": 0.068, "O": 0.086}, "rms_displacement_along_one_axis_at_0_K_Å": {"Ba": 0.036, "Gd": 0.031, "O": 0.059}, "rms_displacement_by_axis_at_298_K_Å": {"Ba": {"a": 0.08, "b": 0.081, "c": 0.086}, "Gd": {"a": 0.071, "b": 0.065, "c": 0.069}, "O": {"a": 0.09, "b": 0.081, "c": 0.088}}}, "structure": {"cell": {"a": 10.499, "b": 3.514, "c": 12.26}, "sites": [["Ba", "4c", 0.2475, 0.25, 0.1484], ["Gd", "4c", 0.0759, 0.25, 0.3887], ["Gd", "4c", 0.0773, 0.25, 0.8898], ["O", "4c", 0.071, 0.25, 0.575], ["O", "4c", 0.2897, 0.25, 0.836], ["O", "4c", 0.3817, 0.25, 0.5187], ["O", "4c", 0.4826, 0.25, 0.2829]], "relaxed_in": "r²SCAN", "starting_structure": "a calculated one from the Materials Project"}, "ground_state": {"method": "r²SCAN", "program": "dft", "energy_above_hull_meV_per_atom": 0, "magnetic_order": "antiferromagnetic"}, "notes_on_the_results": {"notes": ["The zone's boundary is listed only where a wave doubles the cell. The softest mode there has 58% of its kinetic energy on Gd and 33% on Ba, and moves the atoms mostly along b.", "The forces are those of its calculated antiferromagnetic order at 0 K.", "The remaining notes are on the crystal's structure and ground state.", "An estimate puts this formula's other structure higher. It rests on a stored DFT result in the DFT code's r²SCAN."]}, "run_times": {"this_property": ["r²SCAN single point, 115 runs (spin-polarised): from 26 s (28 atoms, 32 k-points) to 1.9 min (56 atoms, 16 k-points) on 16 vCPUs (AMD EPYC), summing to 2.2 h.", "r²SCAN single point, 44 runs (112 atoms, spin-polarised): from 2.8 min to 8.4 min (both of those: 8 k-points) on 16 vCPUs (Intel Xeon), summing to 3.0 h.", "PBEsol single point (28 atoms, 24 k-points, spin-polarised): 63 s on 4 vCPUs (AMD EPYC).", "PBEsol single point (28 atoms, 108 k-points, spin-polarised): 32 s on 16 vCPUs (AMD EPYC).", "PBEsol relaxation (28 atoms, 24 k-points, spin-polarised, 6 steps): 30 s on 16 vCPUs (AMD EPYC).", "PBEsol single point with band energies, 3 runs (28 atoms, 108 k-points, spin-polarised): from 40 s (bands at 5 k-points) to 73 s (bands at 52 k-points) on 16 vCPUs (AMD EPYC), summing to 2.7 min.", "PBEsol DFPT permittivity and Born charges with their ground state (28 atoms, 24 k-points, 128-point k-mesh for the field's response in a reduced basis, spin-polarised): 8.4 min on 16 vCPUs (AMD EPYC).", "phonopy, phonon spectrum and thermal properties from given force constants (28 atoms): 10 s on 4 vCPUs (Intel Xeon).", "phonopy, phonon density of states from given force constants (28 atoms): 2 s on 4 vCPUs (Intel Xeon).", "phonopy, phonon dispersion from given force constants (28 atoms): 2 s on 4 vCPUs (Intel Xeon).", "Together these used 87 vCPU-hours."]}}